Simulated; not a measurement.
{"formula": "Sr5Nb4O15", "space_group": "P-3c1", "property": "the electronic and static permittivities, Born charges and optical vibrations at Γ", "method": {"name": "the dielectric response, starting from the crystal as relaxed in PBE", "program": "our DFT code", "run_in": "PBE", "as_run": ["Our DFT code calculated the response to a field and the vibrations at Γ by perturbation theory in PBE, for the relaxed crystal."], "by_quantity": ["birefringence: PBE, of the electrons alone, at long wavelengths; in size", "refractive index: PBE, of the electrons alone, at long wavelengths"], "in_general": "Perturbation theory gives the electronic permittivity and, except in most magnets, the Born charges. Where it can't take the ground state's functional, another stands in. Harmonic vibrations give the ions' part. Against measurements, r²SCAN's electronic permittivity was typically 5% off (HSE06's 2%), at worst 31% high or 66% low, and the top frequency 3%. Across 120 crystals, r²SCAN's static permittivity was typically 4% off below 20, and 21% above. Our DFT code gives the electrons' response and force constants. A repeat uses VASP. Our own scripts take slopes where runs give only forces or Berry phases, impose symmetry and sum rules, find the modes, and apply Gonze and Lee's formulas."}, "notes": ["Our DFT code calculated the response to a field and the vibrations at Γ by perturbation theory in PBE, for the relaxed crystal."], "caution": "Some of these results are doubtful; see the notes after them.", "values": {"electronic_permittivity": 4.84, "static_permittivity": null, "refractive_index": 2.2, "birefringence": 0.152, "lowest_optical_vibration_at_Γ_in_cm⁻¹": 36, "highest_vibration_at_Γ_without_the_longitudinal_shift_in_cm⁻¹": 812, "highest_vibration_at_Γ_with_the_longitudinal_shift_in_cm⁻¹": 813}, "structure": {"cell": {"a": 5.708, "c": 23.205}, "sites": [["Sr", "2a", 0, 0, 0.25], ["Sr", "4d", "1/3", "2/3", 0.0289], ["Sr", "4d", "1/3", "2/3", 0.3582], ["Nb", "4c", 0, 0, 0.0913], ["Nb", "4d", "1/3", "2/3", 0.1975], ["O", "6f", 0.4551, 0, 0.25], ["O", "12g", 0.0968, 0.3302, 0.4439], ["O", "12g", 0.1177, 0.3326, 0.6543]], "relaxed_in": "PBE", "starting_structure": "a measured one from the Crystallography Open Database"}, "notes_on_the_results": {"notes": ["Electronic permittivity ε∞, with the ions held: 5.06 in the plane of a and b and 4.40 along c, with a mean of 4.84. Well below the gap and above the vibrations, the mean gives a refractive index of 2.200, and the birefringence is 0.152, with the lower index for a field along c.", "Born charges in e, as means over directions, with their range over an element's sites: Sr +2.38 to +3.00, Nb +5.90 to +7.30, O −2.97 to −2.38.", "The static permittivity is too unsure to count as a result. It rests on a polar vibration so soft, at 44 cm⁻¹, that a small error in the forces would change it by more than a fifth. As calculated, the static permittivity would be 176 in the plane of a and b and 26.7 along c, with a mean of 126. The polar vibrations' mean frequency, weighted by what each adds and taken over inverse squares, is only roughly 54 cm⁻¹.", "Optical vibrations at Γ, without the longitudinal shift, run from 36 to 812 cm⁻¹, and number 141. The lowest one's kinetic energy is 45% O, 28% Nb and 27% Sr, and the highest one's 98% O. With the field that a long polar wave brings, the highest frequency in any direction is 813 cm⁻¹."], "on_the_method": {"caveats": ["The static permittivity is too unsure to count as a result. It rests on a polar vibration so soft, at 44 cm⁻¹, that a small error in the forces would change it by more than a fifth."]}}, "run_times": {"this_calculation": ["Our DFT code, PBE DFPT Γ-point phonons, permittivity and Born charges with their ground state (48 atoms, 16 k-points, 128-point k-mesh for the field's response in a reduced basis): 16 min on 16 vCPUs (AMD EPYC)."]}}